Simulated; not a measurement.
{"formula": "KFe2(PO4)2", "space_group": "P2_1/c", "property": "effective masses", "method": {"name": "r²SCAN+U without spin–orbit coupling or phonons, as the bare bands' conductivity masses, averaged over each edge's carriers at 300 K", "program": "The DFT code and BoltzTraP2 26.3.1"}, "notes": ["A carrier's mass is the harmonic mean over directions.", "The distance to the next band is the least at one k-point, among the states within 0.1 eV of the edge.", "The moments are held in their order, which a real crystal may have lost at 300 K. Another order, even of nearly the same energy, can halve or double a heavy mass.", "Values are capped at 50 mₑ. A heavier mass is only rough, and the interpolation's noise can make it far too light.", "These masses can depend strongly on the U, and with the same U two codes differed by a quarter in one of our tests. Real carriers in such a crystal may hop as small polarons, which are left out.", "Coordinates of k are in the reciprocal axes of the conventional cell.", "The remaining notes are on the crystal's structure and ground state.", "In our tests on oxides, the gap in r²SCAN with a U missed measured ones by 0.5 eV on average, and was about as often too wide as too narrow.", "r²SCAN+U can choose the wrong magnetic order, or give one to a crystal that really has none."], "caution": "Some of these results are doubtful; see the notes after them.", "values": {"electron_mass_mₑ": "over 50", "electron_masses_by_direction_mₑ": {"along [101]": "over 50", "at 10° from [10−1]": "over 50", "along b": "over 50"}, "electron_density_of_states_mass_mₑ": 32, "effective_density_of_conduction_states_at_300_K_per_cm3": 4.6e+21, "conduction_bottom_at": "Γ", "distance_to_the_next_conduction_band_of_its_spin_eV": 0.0, "hole_mass_mₑ": "over 50", "hole_masses_by_direction_mₑ": {"along b": "over 50", "at 2° from a": "over 50", "at 2° from the normal to the ab plane": "over 50"}, "hole_density_of_states_mass_mₑ": 23, "effective_density_of_valence_states_at_300_K_per_cm3": 2.8e+21, "valence_top_at": "zone-boundary point k = (0.5, 0, 0)", "distance_to_the_next_valence_band_of_its_spin_eV": 0.39}, "structure": {"cell": {"a": 7.836, "b": 10.127, "c": 9.156, "beta": 115.32}, "sites": [["K", "4e", 0.1414, 0.1419, 0.0753], ["Fe", "4e", 0.2304, 0.6217, 0.2424], ["Fe", "4e", 0.4304, 0.1196, 0.5523], ["P", "4e", 0.1154, 0.5946, 0.8497], ["P", "4e", 0.4878, 0.161, 0.8642], ["O", "4e", 0.0305, 0.507, 0.2553], ["O", "4e", 0.0914, 0.7179, 0.7464], ["O", "4e", 0.0951, 0.6284, 0.0042], ["O", "4e", 0.3142, 0.5341, 0.8935], ["O", "4e", 0.347, 0.6108, 0.4856], ["O", "4e", 0.3389, 0.2318, 0.9024], ["O", "4e", 0.3899, 0.045, 0.7433], ["O", "4e", 0.4491, 0.745, 0.2385]], "relaxed_in": "r²SCAN+U (U = 2.5 eV on Fe)", "starting_structure": "a calculated one from the Materials Project"}, "ground_state": {"method": "r²SCAN+U", "program": "dft", "energy_above_hull_meV_per_atom": 0, "magnetic_order": "antiferromagnetic"}, "notes_on_the_results": {"notes": ["Electrons, whose edge lies at Γ: 67 mₑ along [101], 490 at 10° from [10−1] and 800 along b, with a harmonic mean of 160. Their density-of-states mass, with all bands and valleys, is 32.1 mₑ. At the edge's own wavevector, the next band of its spin lies 0.04 eV higher. Among the states within 0.1 eV of the edge, that vertical distance falls to zero.", "The valence band comes within 0.02 eV of its top at Γ too.", "Holes, whose edge lies at the zone-boundary point k = (0.5, 0, 0): 1900 mₑ along b, 2300 at 2° from a and 19000 at 2° from the normal to the ab plane, with a harmonic mean of 3000. Their band comes within 0.02 eV of that edge at Γ, where the gap counts as direct. Their density-of-states mass, with all bands and valleys, is 23.1 mₑ. At the edge's own wavevector, the next band of its spin lies 0.40 eV lower. Among the states within 0.1 eV of the edge, that vertical distance falls to about 0.39 eV."], "on_the_method": {"known_error": "We have no test on magnets or on bands as narrow as its electrons' and holes', whose masses depend strongly on the functional and the U, and whose real carriers often hop as small polarons."}}, "run_times": {"this_property": ["r²SCAN+U single point with band energies, 5 runs (52 atoms, 72 k-points, spin-polarised): from 57 s (bands at 2 k-points) to 7.2 min (bands at 320 k-points) on 16 vCPUs (AMD EPYC), summing to 18 min.", "BoltzTraP2, band interpolation and Boltzmann transport (52 atoms, 16 bands, 46 irreducible k-points): 6 s on 4 vCPUs (AMD EPYC).", "Together these used 4.9 vCPU-hours."]}}